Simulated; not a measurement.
{"formula": "RbPSeS2", "space_group": "Immm", "property": "lattice thermal conductivity", "of": {"temperature_K": 300}, "method": {"name": "the phonons' Boltzmann equation with three-phonon, four-phonon and isotope scattering, and wave-like tunnelling between branches, on forces from r²SCAN+rVV10", "program": "The DFT code, phono3py 4.13 and FourPhonon 1.3, with our own scripts for the force constants", "known_error": "In our test of r²SCAN near 300 K on 7 crystals with such strongly damped phonons, it was typically a factor of 1.4 from the measured value, and mostly too low."}, "notes": ["The crystal is taken as perfectly ordered, and any mixing of its elements on one kind of site, as in a solid solution, would usually lower the conductivity, and greatly if their masses differ widely.", "The conductivity is a mean over directions, for the perfect lattice as it is at 0 K, whether or not that survives to this temperature.", "The force constants were fitted to the forces in 128 randomly displaced supercells, with Born charges found by perturbation theory with r²SCAN.", "The strongest bonds set the cubic forces' share, which says little of a loosely held atom.", "The carriers' medians are weighted by the heat that each mode carries, and that of the free path needn't be the product of the other two. These medians follow whichever modes still carry the heat, so more scattering can raise them.", "The carriers' speed along a direction is only its part that way, and the figures that name no direction are of the mean.", "Branches are counted from the lowest at each wavevector.", "The phonons' mesh has 882 wavevectors, and a listed mode's share of the heat is that of all its equivalent wavevectors together. The modes nearest Γ also stand for the longer waves that the mesh misses, so their shares, and those of the lowest frequencies, depend on the mesh. The four-phonon rates are sampled at random, so the lifetime and share of a mode that is scattered mostly that way can be far off.", "Tunnelling between branches is in the conductivity, and is left out of the shares of the heat and of the medians.", "Wavevectors q are in the reciprocal axes of the conventional cell.", "The remaining notes are on the crystal's structure and ground state.", "The gap in r²SCAN+rVV10 is typically 20 to 30% too narrow, by our tests."], "caution": "Some of these results are doubtful; see the notes after them.", "values": {"conductivity_W_per_m_K": 0.71, "conductivity_by_axis_W_per_m_K": {"a": 1.1, "b": 0.4, "c": 0.61}, "isotopically_pure_conductivity_W_per_m_K": 0.71, "conductivity_in_100_nm_grains_W_per_m_K": 0.61, "conductivity_by_axis_within_one_100_nm_grain_W_per_m_K": {"a": 1.0, "b": 0.32, "c": 0.5}, "frequency_below_which_heat_is_carried_in_100_nm_grains_cm-1": {"50%": 38, "90%": 306}, "percent_of_heat_by_the_lowest_three_branches_in_100_nm_grains": 63, "lattice_thermal_diffusivity_mm2_per_s": 0.53, "isochoric_heat_capacity_MJ_per_m3_K": 1.33, "heat_carriers": {"median_free_path_nm": 6.8, "median_speed_km_per_s": 1.9, "median_lifetime_ps": 3.5, "percent_of_heat_capacity_that_carries_half_the_heat": 1.4}, "heat_carriers_along_the_best_direction": {"median_speed_km_per_s": 1.9, "median_lifetime_ps": 2.6, "percent_of_heat_capacity_that_carries_half_the_heat": 1.5}, "heat_carriers_along_the_worst_direction": {"median_speed_km_per_s": 1.1, "median_lifetime_ps": 8.0, "percent_of_heat_capacity_that_carries_half_the_heat": 0.21}, "frequency_below_which_heat_is_carried_cm-1": {"50%": 33, "90%": 301}, "percent_of_heat_by_frequency_cm-1": {"0 to 100": 88, "100 to 200": 2, "200 to 300": 0, "300 to 400": 3, "400 to 500": 1, "500 to 600": 4, "over 600": 2}, "percent_of_heat_by_branch": {"1": 14, "2": 26, "3": 27, "4": 8, "5": 4, "6": 2, "7 to 30": 17}, "modes_that_carry_the_most_heat": [{"branch": 3, "at": "q = (0, 0, 1/7)", "equivalent_wavevectors": 2, "frequency_cm-1": 16, "speed_km_per_s": 3.1, "lifetime_ps": 44, "percent_of_heat": 4.4}, {"branch": 2, "at": "q = (0, 1/7, 1/7)", "equivalent_wavevectors": 4, "frequency_cm-1": 11, "speed_km_per_s": 1.4, "lifetime_ps": 91, "percent_of_heat": 3.5}, {"branch": 3, "at": "q = (0, 1/7, 0)", "equivalent_wavevectors": 2, "frequency_cm-1": 14, "speed_km_per_s": 2.4, "lifetime_ps": 42, "percent_of_heat": 3.0}, {"branch": 3, "at": "q = (1/9, 0, 0)", "equivalent_wavevectors": 2, "frequency_cm-1": 20, "speed_km_per_s": 3.7, "lifetime_ps": 20, "percent_of_heat": 2.9}, {"branch": 2, "at": "q = (1/9, 0, 1/7)", "equivalent_wavevectors": 4, "frequency_cm-1": 16, "speed_km_per_s": 2.2, "lifetime_ps": 24, "percent_of_heat": 2.2}, {"branch": 3, "at": "q = (1/9, 1/7, 0)", "equivalent_wavevectors": 4, "frequency_cm-1": 22, "speed_km_per_s": 3.3, "lifetime_ps": 9.4, "percent_of_heat": 2.0}, {"branch": 3, "at": "q = (1/9, 0, 1/7)", "equivalent_wavevectors": 4, "frequency_cm-1": 22, "speed_km_per_s": 3.2, "lifetime_ps": 11, "percent_of_heat": 2.0}, {"branch": 2, "at": "q = (1/9, 1/7, 0)", "equivalent_wavevectors": 4, "frequency_cm-1": 14, "speed_km_per_s": 1.9, "lifetime_ps": 25, "percent_of_heat": 1.8}], "heat_capacity_weighted_anharmonic_linewidth_percent_of_frequency": 7.0, "cubic_forces_at_classical_thermal_displacements_percent_of_harmonic": 19, "four_phonon_percent_of_heat_carrying_phonons_scattering": 29, "tunnelling_percent_of_conductivity": 17}, "structure": {"cell": {"a": 7.034, "b": 8.296, "c": 9.46}, "sites": [["Rb", "4g", 0, 0.2628, 0], ["P", "4i", 0, 0, 0.3344], ["Se", "4h", 0, 0.2039, 0.5], ["S", "8m", 0.2417, 0, 0.2273]], "relaxed_in": "r²SCAN+rVV10", "starting_structure": "a calculated one, made by putting other elements into a structure from the Materials Project or the Crystallography Open Database and relaxing it with the learned potential PET-OMat"}, "ground_state": {"method": "r²SCAN+rVV10", "program": "dft", "energy_above_hull_meV_per_atom": 7, "magnetic_order": "none"}, "notes_on_the_results": {"notes": ["The conductivity would be 60% higher without four-phonon scattering, and 1% lower in the relaxation-time approximation. The rise without four-phonon scattering is more than those collisions' share suggests, partly since it rests on modes with little other scattering, which are sampled coarsely.", "Our own correction for the longest sound waves, which phono3py's mesh samples poorly, gives 9% of the conductivity.", "The grains' walls are taken to scatter every phonon. The conductivity in grains includes 0.12 W/(m K) of tunnelling, which was calculated again with the walls' scattering added to the modes' widths. The values by axis within one grain include tunnelling.", "Tunnelling isn't calculated again for the mean values without four-phonon scattering and with one isotope of each element, but is held at 0.12 W/(m K).", "By the fitted force constants, the lowest optical mode at Γ is 43 cm⁻¹, with 62% of its kinetic energy on Rb, 19% on S and 14% on Se; and the lowest mode of the waves that double the cell, at the zone-boundary point q = (0, 0, 1), is 20 cm⁻¹, moving the atoms mostly along a, with 46% of its kinetic energy on Se, 39% on Rb and 13% on S. Under 40 cm⁻¹ the fit can be off by tens of cm⁻¹, and can hide a weak instability. A mode can be low because its atoms are heavy, so these shares needn't show which atom is held most loosely.", "At 300 K its phonons are strongly damped. Heat then also shifts their frequencies, which is left out, and can change the value by a third or more.", "A separate calculation of its harmonic spectrum, by frozen waves, found no imaginary mode at its own wavevectors."]}, "run_times": {"this_property": ["Drawing of randomly displaced supercells: 1 s on 4 vCPUs (AMD EPYC).", "r²SCAN+rVV10 single point, 132 runs: from 9 s (30 atoms, 2×2×2 k-mesh) to 34 s (30 atoms, 32 k-points) on 16 vCPUs (Intel Xeon), summing to 36 min.", "r²SCAN DFPT permittivity and Born charges with their ground state (10 atoms, 72 k-points, further k-points of its own for the field's response): 19 s on 16 vCPUs (Intel Xeon).", "phono3py and FourPhonon, phonon Boltzmann transport with three-phonon scattering and randomly sampled four-phonon processes, after a fit of force constants to given forces (10 atoms, 882 three-phonon q-points): 2.8 min on 16 vCPUs (AMD EPYC).", "Together these used 10 vCPU-hours."]}}